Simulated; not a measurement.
{"formula": "C30H26MnN4O4S2", "space_group": "P-1", "property": "magnetocrystalline anisotropy and orbital moments", "method": {"name": "r²SCAN with spin–orbit coupling, in the projected form, by second variation", "program": "dft", "known_error": "On insulators with first-row d³ or high-spin d⁵ ions in our tests, it missed the measured anisotropy by up to 0.35 meV per magnetic atom. On eight of those in the DFT code, second variation missed by up to 0.13 meV, which was half of that crystal's measured value, and gave the wrong sign for one with a tiny anisotropy. r²SCAN has no unique form for spins that can tilt. On 60 random magnets with small cells, in the DFT code but with older PAW data and coarser k-meshes, the spin–orbit part in its multicollinear form, which we trust less, differed from the projected form's by a median of 21%, and had the other sign for 6. In the projected form, second variation came within 10% of self-consistent runs for 56 of the 58 of those that had both."}, "notes": ["These values belong to the calculated collinear order, which may well not be the real one, and another order would have others.", "The anisotropy is for 0 K, and includes the dipolar energy.", "The remaining notes are on the crystal's structure and ground state.", "Without a U, the gap in r²SCAN+rVV10 of a compound with moments on an open d shell can be several times too narrow.", "r²SCAN+rVV10 can choose the wrong magnetic order, or give one to a crystal that really has none."], "caution": "Some of these results are doubtful; see the notes after them.", "values": {"anisotropy_constant_MJ_per_m3": 0.0051, "anisotropy_energy_meV_per_magnetic_atom": 0.021, "easy_axis": "[1 −0.28 −0.10]", "hard_axis": "[0.09 −0.75 1]", "direction_is_clear_of_the_known_error": false, "spin_magnetisation_T": 0.09}, "structure": {"cell": {"a": 8.921, "b": 9.02, "c": 9.305, "alpha": 88.82, "beta": 82.21, "gamma": 65.54}, "sites": [["N", "2i", 0.0197, 0.8127, 0.8552], ["N", "2i", 0.4864, 0.0162, 0.7406], ["H", "2i", 0.0151, 0.2328, 0.7425], ["H", "2i", 0.1684, 0.5867, 0.2055], ["H", "2i", 0.1636, 0.7239, 0.3449], ["H", "2i", 0.1388, 0.9082, 0.6073], ["H", "2i", 0.2066, 0.0657, 0.4111], ["H", "2i", 0.204, 0.3366, 0.0522], ["H", "2i", 0.2805, 0.2805, 0.6329], ["H", "2i", 0.2754, 0.4965, 0.8567], ["H", "2i", 0.2789, 0.1348, 0.2191], ["H", "2i", 0.3493, 0.4347, 0.4356], ["H", "2i", 0.3559, 0.6587, 0.6858], ["H", "2i", 0.363, 0.0457, 0.7756], ["H", "2i", 0.4295, 0.5684, 0.2337], ["Mn", "1a", 0, 0, 0], ["C", "2i", 0.0181, 0.7259, 0.7629], ["C", "2i", 0.1203, 0.714, 0.2427], ["C", "2i", 0.2655, 0.866, 0.5533], ["C", "2i", 0.3036, 0.954, 0.4413], ["C", "2i", 0.3346, 0.7602, 0.0883], ["C", "2i", 0.3325, 0.3122, 0.0132], ["C", "2i", 0.3685, 0.853, 0.9717], ["C", "2i", 0.3722, 0.3999, 0.9048], ["C", "2i", 0.3887, 0.7254, 0.5982], ["C", "2i", 0.4078, 0.2386, 0.5801], ["C", "2i", 0.4106, 0.1017, 0.1889], ["C", "2i", 0.4479, 0.3259, 0.4685], ["C", "2i", 0.4596, 0.637, 0.1464], ["C", "2i", 0.4594, 0.1868, 0.0778], ["C", "2i", 0.4677, 0.9002, 0.3737], ["O", "2i", 0.1684, 0.8071, 0.1344], ["O", "2i", 0.2498, 0.9668, 0.9171], ["S", "2i", 0.0113, 0.6101, 0.6358]], "relaxed_in": "r²SCAN+rVV10", "starting_structure": "a measured one from the Crystallography Open Database"}, "ground_state": {"method": "r²SCAN+rVV10", "program": "dft", "energy_above_hull_meV_per_atom": 223, "magnetic_order": "ferromagnetic", "kind_of_order_is_decided_in_this_method": false}, "notes_on_the_results": {"notes": ["Spin–orbit coupling is added to the collinear state by second variation. In r²SCAN the spin moments within atomic spheres are Mn 4.16 μB. Without spin–orbit coupling, and on a rough k-mesh, the gap is about 1.1 eV.", "The easiest direction comes out as [1 −0.28 −0.10]. Spins along [−0.17 1 0.64] cost 0.0214 meV per magnetic atom more, and along [0.09 −0.75 1], the hardest, 0.0520. The barrier between the first two is K = 0.0051 MJ/m³. K is less than semilocal functionals usually miss by in an insulator, so which direction is easier isn't settled.", "In meV per magnetic atom, the energy along [−0.17 1 0.64] less that along [1 −0.28 −0.10] is made of +0.0169 from spin–orbit coupling in second variation and +0.0045 from the dipolar fields between the atoms (without a sample's shape). Half the change in each element's spin–orbit energy is N +0.0003, H +0.0000, Mn +0.0179, C +0.0002, O −0.0032, S +0.0017. That splits what two elements cause together equally between them, and would add up to the first part if second order were exact.", "Orbital moments projected on orthogonalised (Löwdin) atomic orbitals are all under 0.002 μB.", "The anisotropy field 2|K|/M would be 0.148 T and the hardness 0.93, but no field, magnetic hardness or energy product is given as a value, since K's sign isn't settled.", "The dipolar part is summed over the spin density of the run without spin–orbit coupling. It leaves out each atom's field on itself, taking an atom to be all the points that lie nearest to it. With touching spheres as the atoms, it would be +0.0041 meV per magnetic atom, in place of +0.0045.", "In its projected form, r²SCAN sees the spin density only along the direction that is being tested, so a tilt of the spins away from that direction has no exchange field.", "The finest k-mesh has 144 points, with a smearing of 0.05 eV. The directions are compared by their free energies at that smearing. The PAW data and the cutoff, of 594 eV, are the defaults of the DFT code.", "The remaining notes are on the crystal's structure and ground state.", "Its volume ends 5% smaller than in the measured structure from which it began. The calculation leaves out thermal and zero-point expansion.", "The magnetic order is undecided, since the lowest states are too close to rank with confidence. The spins lie 8.9 Å or more apart and hardly couple, so they would be paramagnetic at all but the lowest temperatures."]}, "run_times": {"this_property": ["r²SCAN single point (67 atoms, 18 k-points, spin-polarised): 54 s on 8 vCPUs (Intel Xeon).", "NumPy and SciPy, dipolar sum over the spin density: 1.9 min on 8 vCPUs (Intel Xeon).", "r²SCAN single point with force-theorem magnetic anisotropy, continued from the converged state, 2 runs (67 atoms, 18 k-points, spin-polarised): 2.9 min and 8.6 min (144-point k-mesh for the non-self-consistent bands) on 8 vCPUs (Intel Xeon).", "Together these used 1.9 vCPU-hours."]}}